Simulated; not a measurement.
{"title": "The residual resistivity of Cu (fcc) with W on sites of Cu, 12.0 for each 100 of all its sites", "composition, at.%": {"Cu": 88.0, "W": 12.0}, "the perfect crystal": "Cu (fcc), Fm-3m (225)", "series": ["The residual resistivity of Cu (fcc) with W on sites of Cu", "The residual resistivity of Cu (fcc) with defects, about 12 for each 100 of all the crystal's sites", "The residual resistivity of metals with W on sites of the host, about 12 for each 100 of all the crystal's sites"], "method": "The Kubo–Greenwood formula, summed by our own script on the levels and velocities of plane-wave PAW DFT in VASP 6.6.1, in r²SCAN, PBEsol and LDA, all on structures that PBEsol relaxed at 400 eV on 2×2×2 k-points. Each method has one self-consistent run on each cell, on 8 other inequivalent k-points, at 400 eV, with a Gaussian smearing of 0.1 eV and the PBE PAW datasets Cu and W. The runs have no spin, and no moments were tried. A periodic cell conducts perfectly by itself, so each one's conductivity, as a mean over directions, was summed with an added scattering rate η of 0.1 to 0.5 eV (a Lorentzian's half width), and fitted to 1/(ρ + aη) + cη. The result is the cells' mean ρ, and the extrapolation is our own. The atoms are at rest, so it leaves out phonons, as well as grain boundaries, surfaces, spin–orbit coupling and localisation beyond the cell.", "structures found by": "Three supercells of different shapes each had 208 Cu sites. In each, 25 random Cu atoms were replaced by W. Each cell was shaken and relaxed on the learned potential PET-MAD, and PBEsol then relaxed its atoms and its cell. The disorder is frozen in, and wasn't annealed. We didn't calculate whether the crystal would hold so much, or would hold it in this form, so a real film may instead have other defects, clusters or a second phase.", "our tests": "We compared about 680 of our results with about 3 defects for each 100 sites, in PBEsol, with the dilute limit by another method and program, which they needn't match exactly. In hosts with ample carriers, about 530 defects with no spin gave a median of 0.99 times that limit, with four fifths between 0.78 and 1.22 times, and all between 0.3 and 2.5. Another 70 weak scatterers, whose limit is under 5 µΩ·cm, gave 0.8 to 2.3 times, and 34 that were run with spin 0.2 to 1.9. In semimetals and other hosts with few carriers, 46 gave 0.1 to 3.3 times. That leaves out the cases that we call unresolved and ten whose guests lay in another place, and no larger amount was compared. The functionals share these errors, so their spread is no bound on them.", "lab check": "This method narrowly passed its lab check on crystals. r²SCAN (or PBEsol, for three with moments) was off by a factor of 1.32 on average, where our limit for passing is 1.35, against the measured residual resistivities of 21 crystals with 2 to 26% of vacancies or solutes. It gave 0.6 to 1.3 times the measured value, but 3.5 times for one nitride whose perfect crystal is unstable. It put in the right order all ten pairs that differ only in amount, and whose measured values differ by over 20%. None had interstitials or exchanged atoms, and none was of NiAl, TiN, Ru, Mo, Rh or Ir.", "results": {"r²SCAN": {"the residual resistivity, in µΩ·cm": 138, "the same from each cell alone, µΩ·cm": [135, 144, 136], "the same from η of 0.2 to 0.6 eV, µΩ·cm": 139, "the same for the perfect crystal, which should give zero, µΩ·cm": 0.0, "states at the Fermi level, per eV and atom": 0.43, "the perfect crystal's states there": 0.29}, "PBEsol": {"the residual resistivity, in µΩ·cm": 136, "the same from each cell alone, µΩ·cm": [132, 141, 135], "the same from η of 0.2 to 0.6 eV, µΩ·cm": 136, "the same for the perfect crystal, which should give zero, µΩ·cm": 0.0, "states at the Fermi level, per eV and atom": 0.46, "the perfect crystal's states there": 0.31}, "LDA": {"the residual resistivity, in µΩ·cm": 135, "the same from each cell alone, µΩ·cm": [131, 141, 134], "the same from η of 0.2 to 0.6 eV, µΩ·cm": 136, "the same for the perfect crystal, which should give zero, µΩ·cm": 0.0, "states at the Fermi level, per eV and atom": 0.46, "the perfect crystal's states there": 0.31}}, "the methods' range, as % of their mean": 2, "the resistivity over the number of defects for each 100 of all the sites, µΩ·cm": {"r²SCAN": 11, "PBEsol": 11, "LDA": 11}, "each element's rough share of the states at the Fermi level within the atoms' spheres, in r²SCAN, %": {"Cu": 62, "W": 38}, "the relaxed cells, in PBEsol": {"density, g/cm³": 10.9, "the perfect crystal's density, g/cm³": 9.37, "swelling over the perfect crystal with as many sites, % by volume (unsure by 0.5 points or more)": 5.8, "the largest principal strain of any cell against the perfect crystal, at equal volumes, % (unsure by up to 2 points)": 0.4, "rms move of the atoms from their sites, Å": 0.08, "shortest and typical distance from an atom of the first element to the nearest of the second, Å": {"W–W": [2.42, 2.51], "W–Cu": [2.51, 2.56], "Cu–Cu": [2.41, 2.5]}}, "the first cell": {"vectors, Å": [[3.632, -9.045, 9.076], [3.642, -7.214, -10.872], [12.727, 5.42, -0.013]], "atoms, Å": [["Cu", 16.34, -3.64, -9.07], ["Cu", 16.29, -5.48, -7.25], ["Cu", 16.34, -7.23, -5.43], ["Cu", 14.47, -10.78, -3.54], ["Cu", 16.34, -8.96, -3.63], ["Cu", 18.2, -7.2, -3.63], ["Cu", 16.41, -10.8, -1.89], ["Cu", 10.88, -5.5, -9.02], ["Cu", 12.85, -3.7, -9.06], ["Cu", 14.56, -1.81, -9.09], ["Cu", 9.09, -9.04, -7.26], ["Cu", 10.9, -7.24, -7.24], ["Cu", 12.76, -5.44, -7.21], ["Cu", 14.56, -3.64, -7.25], ["Cu", 9.12, -10.84, -5.45], ["Cu", 10.91, -9.03, -5.47], ["Cu", 12.69, -7.25, -5.45], ["Cu", 14.5, -5.46, -5.43], ["Cu", 16.21, -3.64, -5.37], ["Cu", 9.13, -12.61, -3.62], ["Cu", 10.91, -10.79, -3.65], ["Cu", 12.66, -9.0, -3.63], ["Cu", 14.48, -7.23, -3.66], ["Cu", 16.3, -5.45, -3.61], ["Cu", 9.04, -14.47, -1.87], ["Cu", 10.94, -12.59, -1.87], ["Cu", 12.65, -10.75, -1.81], ["Cu", 14.54, -8.94, -1.84], ["Cu", 16.38, -7.2, -1.8], ["Cu", 16.42, -8.98, -0.03], ["Cu", 18.22, -7.19, 0.01], ["Cu", 5.4, -7.24, -9.1], ["Cu", 8.96, -3.61, -9.06], ["Cu", 7.33, -7.23, -7.22], ["Cu", 9.1, -5.42, -7.23], ["Cu", 12.84, -1.78, -7.25], ["Cu", 14.54, 0.04, -7.3], ["Cu", 7.42, -9.03, -5.36], ["Cu", 9.15, -7.22, -5.45], ["Cu", 10.92, -5.43, -5.45], ["Cu", 12.76, -3.61, -5.46], ["Cu", 14.54, -1.79, -5.43], ["Cu", 7.33, -10.85, -3.63], ["Cu", 9.17, -9.01, -3.62], ["Cu", 10.9, -7.22, -3.63], ["Cu", 12.68, -5.44, -3.65], ["Cu", 14.47, -3.63, -3.62], ["Cu", 7.3, -12.59, -1.82], ["Cu", 9.14, -10.81, -1.82], ["Cu", 10.88, -9.01, -1.79], ["Cu", 12.67, -7.26, -1.8], ["Cu", 16.31, -3.66, -1.8], ["Cu", 7.28, -14.45, 0.04], ["Cu", 10.92, -10.77, 0.02], ["Cu", 12.7, -8.98, 0.02], ["Cu", 14.54, -7.25, 0.01], ["Cu", 16.36, -5.4, 0.0], ["Cu", 12.7, -10.79, 1.84], ["Cu", 14.61, -8.99, 1.82], ["Cu", 16.36, -7.18, 1.75], ["Cu", 3.55, -7.22, -7.25], ["Cu", 5.41, -5.48, -7.17], ["Cu", 7.31, -3.56, -7.16], ["Cu", 7.32, -5.43, -5.48], ["Cu", 9.14, -3.6, -5.44], ["Cu", 10.96, -1.79, -5.49], ["Cu", 12.75, 0.01, -5.47], ["Cu", 5.41, -9.08, -3.52], ["Cu", 7.37, -7.21, -3.61], ["Cu", 9.14, -5.41, -3.65], ["Cu", 10.95, -3.6, -3.67], ["Cu", 12.75, -1.81, -3.66], ["Cu", 14.51, 0.0, -3.63], ["Cu", 5.44, -10.87, -1.8], ["Cu", 9.15, -7.2, -1.78], ["Cu", 10.93, -5.42, -1.81], ["Cu", 12.67, -3.63, -1.81], ["Cu", 14.46, -1.85, -1.8], ["Cu", 7.27, -10.81, 0.02], ["Cu", 9.1, -9.02, 0.03], ["Cu", 10.89, -7.2, 0.04], ["Cu", 12.69, -5.44, 0.05], ["Cu", 14.48, -3.64, 0.03], ["Cu", 7.27, -12.63, 1.81], ["Cu", 9.1, -10.81, 1.82], ["Cu", 10.89, -9.01, 1.81], ["Cu", 12.76, -7.2, 1.78], ["Cu", 14.55, -5.42, 1.79], ["Cu", 16.35, -3.62, 1.84], ["Cu", 14.63, -7.2, 3.6], ["Cu", 16.35, -5.38, 3.61], ["Cu", 3.56, -5.41, -5.44], ["Cu", 5.42, -3.59, -5.51], ["Cu", 7.24, -1.76, -5.45], ["Cu", 3.53, -7.26, -3.55], ["Cu", 7.3, -3.63, -3.78], ["Cu", 9.14, -1.8, -3.75], ["Cu", 11.0, 0.02, -3.67], ["Cu", 12.76, 1.82, -3.62], ["Cu", 5.44, -7.23, -1.79], ["Cu", 7.34, -5.5, -1.78], ["Cu", 11.06, -1.8, -1.84], ["Cu", 12.78, 0.0, -1.81], ["Cu", 5.45, -9.02, 0.0], ["Cu", 7.28, -7.22, 0.04], ["Cu", 9.11, -5.42, 0.04], ["Cu", 10.99, -3.65, 0.07], ["Cu", 12.74, -1.81, 0.05], ["Cu", 14.51, -0.02, 0.01], ["Cu", 5.45, -10.79, 1.79], ["Cu", 7.28, -9.02, 1.79], ["Cu", 9.07, -7.22, 1.81], ["Cu", 10.9, -5.42, 1.84], ["Cu", 12.74, -3.62, 1.86], ["Cu", 14.52, -1.82, 1.86], ["Cu", 7.26, -10.81, 3.57], ["Cu", 9.06, -9.02, 3.59], ["Cu", 10.9, -7.21, 3.54], ["Cu", 12.76, -5.45, 3.58], ["Cu", 14.54, -3.6, 3.65], ["Cu", 12.78, -7.2, 5.41], ["Cu", 14.57, -5.45, 5.47], ["Cu", 3.58, -3.61, -3.67], ["Cu", 5.37, -1.79, -3.72], ["Cu", 7.24, 0.04, -3.72], ["Cu", 3.56, -5.46, -1.79], ["Cu", 11.0, 1.76, -1.83], ["Cu", 12.8, 3.58, -1.83], ["Cu", 5.44, -5.46, 0.05], ["Cu", 7.24, -3.67, 0.1], ["Cu", 11.05, 0.05, 0.05], ["Cu", 12.81, 1.81, 0.01], ["Cu", 5.44, -7.25, 1.82], ["Cu", 7.25, -5.44, 1.83], ["Cu", 9.09, -3.65, 1.82], ["Cu", 10.99, -1.78, 1.87], ["Cu", 12.76, -0.01, 1.85], ["Cu", 5.47, -9.03, 3.6], ["Cu", 7.25, -7.23, 3.6], ["Cu", 9.03, -5.39, 3.57], ["Cu", 10.88, -3.58, 3.57], ["Cu", 12.73, -1.79, 3.67], ["Cu", 14.56, -0.01, 3.63], ["Cu", 5.47, -10.84, 5.46], ["Cu", 7.23, -9.05, 5.42], ["Cu", 14.56, -1.76, 5.45], ["Cu", 10.88, -7.32, 7.29], ["Cu", 12.73, -5.54, 7.28], ["Cu", 14.57, -3.62, 7.23], ["Cu", 1.85, -3.62, -1.81], ["Cu", 3.63, -1.84, -1.81], ["Cu", 5.35, 0.0, -1.82], ["Cu", 3.61, -3.64, 0.03], ["Cu", 5.41, -1.8, 0.06], ["Cu", 7.2, 0.03, 0.07], ["Cu", 9.12, 1.72, 0.03], ["Cu", 3.62, -5.43, 1.83], ["Cu", 5.43, -3.64, 1.81], ["Cu", 7.24, -1.82, 1.84], ["Cu", 9.1, 0.02, 1.9], ["Cu", 10.94, 1.75, 1.84], ["Cu", 3.66, -7.22, 3.62], ["Cu", 5.48, -5.44, 3.61], ["Cu", 7.23, -3.6, 3.59], ["Cu", 9.07, -1.82, 3.58], ["Cu", 10.89, -0.05, 3.65], ["Cu", 5.5, -7.21, 5.43], ["Cu", 7.25, -5.38, 5.43], ["Cu", 9.04, -3.58, 5.41], ["Cu", 10.84, -1.82, 5.43], ["Cu", 5.5, -9.05, 7.27], ["Cu", 7.23, -7.23, 7.27], ["Cu", 9.03, -5.38, 7.3], ["Cu", 1.84, -1.84, 0.03], ["Cu", 3.61, -0.05, 0.0], ["Cu", 5.38, 1.77, -0.02], ["Cu", 1.83, -3.66, 1.83], ["Cu", 3.64, -1.83, 1.81], ["Cu", 5.44, -0.04, 1.85], ["Cu", 3.72, -3.66, 3.61], ["Cu", 3.68, -5.43, 5.42], ["Cu", 3.69, -7.18, 7.22], ["Cu", 0.05, -0.03, -0.04], ["W", 14.51, -12.65, -1.7], ["W", 18.26, -9.02, -1.83], ["W", 14.58, -10.84, -0.02], ["W", 7.19, -5.41, -9.05], ["W", 5.46, -9.05, -7.19], ["W", 10.93, -3.57, -7.35], ["W", 5.47, -10.75, -5.47], ["W", 14.46, -5.45, -1.79], ["W", 9.18, -12.67, 0.0], ["W", 5.44, -7.35, -5.39], ["W", 7.31, -9.03, -1.81], ["W", 12.76, -8.98, 3.59], ["W", 5.44, -5.43, -3.66], ["W", 9.06, -3.5, -1.78], ["W", 16.4, -3.6, 5.44], ["W", 18.13, -7.18, 3.59], ["W", 5.49, -3.68, -1.84], ["W", 7.22, -1.78, -1.87], ["W", 9.14, -0.08, -1.81], ["W", 3.58, -7.26, 0.03], ["W", 9.17, -1.77, 0.04], ["W", 9.08, -7.19, 5.45], ["W", 10.88, -5.41, 5.44], ["W", 12.66, -3.65, 5.47], ["W", 10.94, 3.57, -0.06]]}, "run_times": ["relaxations with the learned potential PET-MAD, and not DFT, 4 runs (208 atoms): 42 to 63 s each on 4 vCPUs (AMD EPYC).", "PBEsol relaxation, in VASP, 4 runs (208 atoms): 903 to 5,259 s each on 32 vCPUs (AMD EPYC, Intel Xeon).", "r²SCAN single point with optical matrix elements, in VASP, 6 runs (208 atoms): 2,275 to 6,374 s each on 32 vCPUs (AMD EPYC, Intel Xeon).", "PBEsol single point with optical matrix elements, in VASP, 6 runs (208 atoms): 2,152 to 5,529 s each on 32 vCPUs (AMD EPYC, Intel Xeon).", "LDA single point with optical matrix elements, in VASP, 6 runs (208 atoms): 2,284 to 5,474 s each on 32 vCPUs (AMD EPYC, Intel Xeon)."]}